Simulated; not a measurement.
{"formula": "Co2Ga3", "space_group": "P-3m1", "property": "orbital make-up of the electronic states", "method": {"name": "r²SCAN, with Löwdin's projections of the states", "program": "our DFT code", "known_error": "In our tests on 61 crystals, our DFT code and VASP agreed within 0.05 eV on a centre and 1 point on a share nine times in ten, but another choice of orbitals often changes a share by 10 to 60% of itself, and typically moves a centre by 0.1 eV, or by 0.3 for an early metal's d and 0.7 for a metal's p."}, "notes": ["Our DFT code projects the states on free atoms' orbitals, made orthogonal by Löwdin's method, and our own script averages over energy, so counts and shares are approximate.", "A shell's centre is the mean energy of the middle 80% of its filled states, over all its element's atoms, and its marks are the means around their 10% and 90% points. Its count includes its share of the bonds, so a formally empty shell has one too.", "Energies are from the Fermi level, and states are counted down to −12 eV, or −17 for Ga 4s and Ga 4p. A shell may have gaps between its marks, so its centre is a mean and needn't be a level. Weight in a distant band can pull a mark far out, and the centre too.", "Densities of states are of both spins, and are converged to about 5%, except beside narrow peaks and in dips. Those at the Fermi level are averaged over about 0.1 eV, so beside a steep edge they take in its tail.", "The rest of the states lies in shells that aren't named, such as most elements' outer s, or in no orbital, as between the atoms. Most metals' empty p shells aren't projected on, so their neighbours' counts and shares take in part of that weight.", "The remaining notes are on the crystal's structure and ground state.", "r²SCAN puts the magnetic metals Cr, Fe and Co too low in energy beside many of their compounds, so one that has been made can seem unstable, most of all where that element is among its competing phases.", "r²SCAN can give a metal moments that are too large, or that the real one lacks, and can choose the wrong order."], "caution": "The crystal's structure or ground state is in some doubt; see the notes after the results.", "structure": {"cell": {"a": 4.003, "c": 4.856}, "sites": [["Co", "2d", "1/3", "2/3", 0.1361], ["Ga", "1a", 0, 0, 0], ["Ga", "2d", "1/3", "2/3", 0.6363]], "relaxed_in": "r²SCAN", "starting_structure": "a calculated one from the Alexandria database"}, "values": {"filled_shells": {"Co 3d": {"electrons_per_atom": 8.0, "centre_eV": -1.68, "lower_mark_eV": -3.7, "upper_mark_eV": -0.4}, "Ga 4s": {"electrons_per_atom": 1.1, "centre_eV": -7.0, "lower_mark_eV": -10.2, "upper_mark_eV": -3.5}, "Ga 4p": {"electrons_per_atom": 2.2, "centre_eV": -3.96, "lower_mark_eV": -8.7, "upper_mark_eV": -1.0}}, "states_at_the_fermi_level_per_eV_per_atom": 0.62, "mean_states_per_eV_per_atom_in_ranges_from_the_fermi_level": {"−1.5 to 0 eV": 1.21, "−0.3 to 0 eV": 0.7, "0 to 0.3 eV": 0.61, "0 to 1.5 eV": 0.37}, "shares_at_the_fermi_level_percent": {"Co 3d": 75, "Ga 4p": 19, "Ga 4s": 2, "the rest": 4}, "states_at_the_fermi_level_per_eV_per_atom_of_its_element": {"Co 3d": 1.16, "Ga 4s": 0.024, "Ga 4p": 0.19}}, "ground_state": {"method": "r²SCAN", "program": "our DFT code", "energy_above_hull_meV_per_atom": 33, "magnetic_order": "ferromagnetic", "kind_of_order_is_decided_in_this_method": false}, "notes_on_the_results": {"notes": ["Within 1.5 eV of the Fermi level the density of states, per eV and atom and averaged over about 0.1 eV, is highest (2.04) at −1.25 eV. It stays above half of that from −1.93 to −1.02 eV. Within 1.5 eV of the Fermi level it is lowest (0.21) at +1.25 eV.", "The remaining notes are on the crystal's structure and ground state.", "The magnetic order is undecided, since the lowest states are too close to rank with confidence."]}, "run_times": {"this_property": ["Our DFT code, r²SCAN single point with density of states, 2 runs (5 atoms, 5,054-point k-mesh for the density of states, spin-polarised): 24 s (800 k-points) and 35 s (2,475 k-points) on 16 vCPUs (AMD EPYC)."]}}